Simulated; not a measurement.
{"formula": "LaIr2Si4", "space_group": "Pnma", "property": "orbital make-up of the electronic states", "method": {"name": "r²SCAN, with Löwdin's projections of the states", "program": "our DFT code", "known_error": "In our tests on 61 crystals, our DFT code and VASP agreed within 0.05 eV on a centre and 1 point on a share nine times in ten, but another choice of orbitals often changes a share by 10 to 60% of itself, and typically moves a centre by 0.1 eV, or by 0.3 for an early metal's d and 0.7 for a metal's p."}, "notes": ["Our DFT code projects the states on free atoms' orbitals, made orthogonal by Löwdin's method, and our own script averages over energy, so counts and shares are approximate.", "A shell's centre is the mean energy of the middle 80% of its filled states, over all its element's atoms, and its marks are the means around their 10% and 90% points. Its count includes its share of the bonds, so a formally empty shell has one too.", "Energies are from the Fermi level, and states are counted down to −12 eV, or −17 for La 5d and Si 3p. A shell may have gaps between its marks, so its centre is a mean and needn't be a level. Weight in a distant band can pull a mark far out, and the centre too.", "Densities of states are of both spins, and are converged to about 5%, except beside narrow peaks and in dips. Those at the Fermi level are averaged over about 0.1 eV, so beside a steep edge they take in its tail.", "The rest of the states lies in shells that aren't named, such as most elements' outer s, or in no orbital, as between the atoms. Most metals' empty p shells aren't projected on, so their neighbours' counts and shares take in part of that weight.", "The d shell of La is wide enough to take in part of the neighbours' states, so its weight in the filled states and at the Fermi level can be too high.", "The f shell of La is empty in the free atom, so its count is mixed in from other states, and its weight in the filled states and at the Fermi level depends much on the projection.", "These states are calculated without spin–orbit coupling, which would split Ir 5d."], "values": {"filled_shells": {"La 5d": {"electrons_per_atom": 2.6, "centre_eV": -3.71, "lower_mark_eV": -9.0, "upper_mark_eV": -0.8}, "La 4f": {"electrons_per_atom": 0.3, "centre_eV": -2.32, "lower_mark_eV": -6.2, "upper_mark_eV": -0.4}, "Ir 5d": {"electrons_per_atom": 8.0, "centre_eV": -3.65, "lower_mark_eV": -6.4, "upper_mark_eV": -1.6}, "Si 3p": {"electrons_per_atom": 2.6, "centre_eV": -4.14, "lower_mark_eV": -9.1, "upper_mark_eV": -1.0}}, "states_at_the_fermi_level_per_eV_per_atom": 0.2, "mean_states_per_eV_per_atom_in_ranges_from_the_fermi_level": {"−1.5 to 0 eV": 0.41, "−0.3 to 0 eV": 0.25, "0 to 0.3 eV": 0.22, "0 to 1.5 eV": 0.23}, "shares_at_the_fermi_level_percent": {"Si 3p": 44, "Ir 5d": 22, "La 5d": 14, "La 4f": 4, "the rest": 15}, "states_at_the_fermi_level_per_eV_per_atom_of_its_element": {"La 5d": 0.21, "La 4f": 0.061, "Ir 5d": 0.16, "Si 3p": 0.16}}, "structure": {"cell": {"a": 16.976, "b": 4.205, "c": 6.492}, "sites": [["La", "4c", 0.1409, 0.25, 0.0116], ["Ir", "4c", 0.21, 0.25, 0.4929], ["Ir", "4c", 0.4674, 0.25, 0.2442], ["Si", "4c", 0.0649, 0.25, 0.5362], ["Si", "4c", 0.3034, 0.25, 0.7909], ["Si", "4c", 0.3205, 0.25, 0.1866], ["Si", "4c", 0.4707, 0.25, 0.6401]], "relaxed_in": "r²SCAN", "starting_structure": "a calculated one from the Alexandria database"}, "ground_state": {"method": "r²SCAN", "program": "our DFT code", "energy_above_hull_meV_per_atom": 105, "magnetic_order": "none"}, "notes_on_the_results": {"notes": ["Within 1.5 eV of the Fermi level the density of states, per eV and atom and averaged over about 0.1 eV, is highest (0.62) at the upper end of that range. Within 1.5 eV of the Fermi level it is lowest (0.10) at +0.75 eV."]}, "run_times": {"this_property": ["Our DFT code, r²SCAN single point with density of states (28 atoms, 162 k-points, 640-point k-mesh for the density of states): 2.8 min on 16 vCPUs (Intel Xeon)."]}}